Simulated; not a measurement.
{"subject": "Diffusion of Ni as an interstitial, at charge 0, along the Σ9 (221)[1-10] symmetric tilt boundary of Si (diamond)", "series": ["Interstitials diffusing along the Σ9 (221)[1-10] symmetric tilt boundary of Si (diamond), in which the moving element or its charge changes", "Diffusion of Ni as an interstitial, at charge 0, along grain boundaries of Si (diamond), in which the boundary changes"], "method": "Plane-wave PAW r²SCAN, at a cutoff of 480 eV, with no spin–orbit coupling, zero-point energy, tunnelling or entropy. The periodic cell has 204 sites and one defect, 11.5 Å from its images. Its size is fixed, as are the atoms at its second boundary, 15.5 Å away. The perfect crystal's cell has 216 sites, and meshes that are about as dense. A learned potential proposed the defect's forms and the hops between them, some of several atoms at once, within about 4.5 Å of the boundary. An optimiser of ours then relaxed on r²SCAN's forces the forms that might be lowest, and the forms and saddles of the lowest routes, aiming at 0.03 eV/Å, on 4 k-points and with a Gaussian smearing of 0.01 eV. Those runs had no spin. Hops in which atoms pass from site to site in a ring round the cell were left out. Each relaxed hop was traced from end to end, in steps that move no atom by more than about 0.7 Å, so a short one may have no points but its ends and its top. No frequencies were calculated. Each energy is a single point on 4 k-points, with a search for lower electronic states, extrapolated from a smearing of 0.01 eV. In the hybrids that search is the program's lighter one. The other methods are such single points on r²SCAN's deciding structures, on 4 k-points, scaled to their own volume of Si: HSE06 (360 eV, lengths × 0.999), DD-PBE0 (360 eV, lengths × 1.0024) and PBEsol (360 eV, lengths × 0.9978). Lengths, charges and moments are r²SCAN's. DD-PBE0 is a dielectric-dependent hybrid, whose share of exact exchange, 0.085, is one over r²SCAN's electronic permittivity of the host. Levels are means over the k-points, counted from the perfect crystal's valence edge. One with little share near the defect is the host's. A route is a chain of hops that carries Ni on without end, at least partly along the named direction, and its migration barrier is its highest point over that defect's lowest form. Each migration barrier counts from the lowest state in its own cell, so where the boundary binds the mover it can have a higher one than the crystal and still carry more.", "known_errors": "In random cases with a gap, a second search, twice as hard and on another potential, changed the easiest direction's value by 0.14 eV on average (10% of the mean value), and by over 0.1 eV in 2 of 12, and the other direction's by 0.05 eV on average (3% of the mean value), and by over 0.1 eV in 1 of 10. In tests, mostly of metals' grain boundaries, a new search in a cell of about twice the area changed the easiest direction's value by 0.15 eV on average (8% of the mean value), and by over 0.1 eV in 7 of 12, and the other direction's by 0.13 eV on average (6% of the mean value), and by over 0.1 eV in 3 of 11. One ordered boundary or interface at 0 K isn't a real one, which is more disordered and has many routes.", "lab_check": "Too few measurements could be compared to pass or fail our migration barriers in semiconductors. The mean error of r²SCAN was 1.39 eV for 5 activation energies of guests in polycrystalline Si, two of them of one guest (51% of their size, with 4 of ours too low). A dopant's measured one includes the cost of forming the defect that carries it, which a migration barrier doesn't. Counted instead from the dopant on its site, as we did only afterwards, As's two values are 30 and 33% too low.", "clean_boundary": {"method": "r²SCAN", "crystal": "diamond", "sigma": 9, "disorientation_deg": 38.94, "energy_J_m2": 0.226, "excess_volume_A": 0.08, "roomiest_hole_radius_A": 2.63, "roomiest_hole_radius_in_the_bulk_A": 2.36, "repeat_in_coincidence_cells": 1, "found_by": "A search of 747 trials on interatomic potentials, ranked by the learned PET-MAD, varied the grains' slide, the boundary's number of atoms and its repeat, at the crystal's composition. r²SCAN relaxed the lowest candidates, and this is the lowest of those that ended soundly, or the simplest that ties with it."}, "gap_of_the_perfect_crystal_eV": {"r²SCAN": 0.77, "HSE06": 1.14, "DD-PBE0": 0.99, "PBEsol": 0.47}, "in_the_perfect_crystal": [{"defect": "Ni as an interstitial", "searched": {"PET-MAD": {"starts": 47, "forms": 1, "paths": 4}, "r²SCAN": {"forms": 1, "paths": 1}}, "forms": [{"form": "A", "Ni": {"neighbours_A": {"Si": [2.29, 2.29, 2.29, 2.35, 2.36, 2.36]}, "next_atom_beyond_those_A": 3.21, "Voronoi_volume_A3": 15.1, "Bader_charge_e": -0.26}, "levels": {"r²SCAN": {"highest_filled": {"eV": -0.05, "share_near_the_defect": 0.23}, "lowest_empty": {"eV": 0.94, "share_near_the_defect": 0.07}}, "HSE06": {"highest_filled": {"eV": -0.05, "share_near_the_defect": 0.21}, "lowest_empty": {"eV": 1.31, "share_near_the_defect": 0.06}}}, "over_the_lowest_form_eV": {"r²SCAN": 0.0}}], "main_hops": [{"hop": 1, "between_forms": ["A", "A"], "atoms_that_move_A": [["Ni", 1.96]], "Ni_at_the_top": {"neighbours_A": {"Si": [2.33, 2.33, 2.46, 2.47, 2.52, 2.71, 2.72, 2.72, 2.72, 2.92]}, "next_atom_beyond_those_A": 4.33, "Voronoi_volume_A3": 14.7, "Bader_charge_e": -0.05}, "levels": {"r²SCAN": {"highest_filled": {"eV": -0.09, "share_near_the_defect": 0.23}, "lowest_empty": {"eV": 0.91, "share_near_the_defect": 0.13}}, "HSE06": {"highest_filled": {"eV": -0.11, "share_near_the_defect": 0.12}, "lowest_empty": {"eV": 1.3, "share_near_the_defect": 0.1}}}, "top_over_its_two_ends_eV": {"r²SCAN": [0.13, 0.13]}, "top_over_the_lowest_form_eV": {"r²SCAN": 0.13}}], "lowest_route_in_any_direction": {"hops_in_a_repeat": 2, "repeat_A": 3.85, "highest_hop": 1, "migration_barrier_eV": {"r²SCAN": 0.13, "HSE06": 0.13, "DD-PBE0": 0.1, "PBEsol": 0.05}}}], "at_the_boundary": [{"defect": "Ni as an interstitial", "searched": {"PET-MAD": {"starts": 113, "forms": 25, "paths": 488}, "r²SCAN": {"forms": 14, "paths": 10, "further_tops_looked_at": 35}}, "forms": [{"form": "A", "Ni": {"height_A": 2.45, "neighbours_A": {"Si": [2.29, 2.3, 2.3, 2.33, 2.33, 2.36]}, "next_atom_beyond_those_A": 3.48, "Voronoi_volume_A3": 16.9}, "levels": {"r²SCAN": {"highest_filled": {"eV": -0.11, "share_near_the_defect": 0.41}, "lowest_empty": {"eV": 1.04, "share_near_the_defect": 0.1}}, "HSE06": {"highest_filled": {"eV": -0.1, "share_near_the_defect": 0.38}, "lowest_empty": {"eV": 1.42, "share_near_the_defect": 0.08}}}, "over_the_lowest_form_eV": {"r²SCAN": 0.0}}, {"form": "B", "Ni": {"height_A": 0.74, "neighbours_A": {"Si": [2.26, 2.27, 2.27, 2.33, 2.34, 2.34]}, "next_atom_beyond_those_A": 3.51, "Voronoi_volume_A3": 16.5}, "levels": {"r²SCAN": {"highest_filled": {"eV": -0.09, "share_near_the_defect": 0.45}, "lowest_empty": {"eV": 1.06, "share_near_the_defect": 0.07}}}, "over_the_lowest_form_eV": {"r²SCAN": 0.06}}, {"form": "C", "Ni": {"height_A": 4.02, "neighbours_A": {"Si": [2.31, 2.31, 2.31, 2.36, 2.36, 2.37]}, "next_atom_beyond_those_A": 2.95, "Voronoi_volume_A3": 14.7, "Bader_charge_e": -0.23}, "levels": {"r²SCAN": {"highest_filled": {"eV": -0.13, "share_near_the_defect": 0.47}, "lowest_empty": {"eV": 1.06, "share_near_the_defect": 0.08}}}, "over_the_lowest_form_eV": {"r²SCAN": 0.16}}, {"form": "D", "Ni": {"height_A": 4.28, "neighbours_A": {"Si": [2.31, 2.31, 2.33, 2.37, 2.37, 2.41]}, "next_atom_beyond_those_A": 2.95, "Voronoi_volume_A3": 15.0, "Bader_charge_e": -0.21}, "levels": {"r²SCAN": {"highest_filled": {"eV": -0.18, "share_near_the_defect": 0.39}, "lowest_empty": {"eV": 1.06, "share_near_the_defect": 0.1}}}, "over_the_lowest_form_eV": {"r²SCAN": 0.19}}, {"form": "E", "Ni": {"height_A": 3.24, "neighbours_A": {"Si": [2.29, 2.3, 2.3, 2.37, 2.37, 2.38]}, "next_atom_beyond_those_A": 3.12, "Voronoi_volume_A3": 15.1, "Bader_charge_e": -0.24}, "levels": {"r²SCAN": {"highest_filled": {"eV": -0.12, "share_near_the_defect": 0.37}, "lowest_empty": {"eV": 1.07, "share_near_the_defect": 0.08}}}, "over_the_lowest_form_eV": {"r²SCAN": 0.2}}, {"form": "F", "Ni": {"height_A": 3.36, "neighbours_A": {"Si": [2.27, 2.3, 2.31, 2.34, 2.35, 2.35]}, "next_atom_beyond_those_A": 3.12, "Voronoi_volume_A3": 14.9, "Bader_charge_e": -0.26}, "levels": {"r²SCAN": {"highest_filled": {"eV": -0.15, "share_near_the_defect": 0.36}, "lowest_empty": {"eV": 1.04, "share_near_the_defect": 0.09}}}, "over_the_lowest_form_eV": {"r²SCAN": 0.21}}, {"form": "G", "Ni": {"height_A": 3.23, "neighbours_A": {"Si": [2.26, 2.27, 2.29, 2.33, 2.37, 2.38]}, "next_atom_beyond_those_A": 3.1, "Voronoi_volume_A3": 14.8}, "levels": {"r²SCAN": {"highest_filled": {"eV": -0.15, "share_near_the_defect": 0.36}, "lowest_empty": {"eV": 1.06, "share_near_the_defect": 0.09}}}, "over_the_lowest_form_eV": {"r²SCAN": 0.22}}, {"form": "H", "Ni": {"height_A": 2.38, "neighbours_A": {"Si": [2.27, 2.3, 2.31, 2.34, 2.36, 2.4]}, "next_atom_beyond_those_A": 3.16, "Voronoi_volume_A3": 15.1}, "levels": {"r²SCAN": {"highest_filled": {"eV": -0.16, "share_near_the_defect": 0.36}, "lowest_empty": {"eV": 1.06, "share_near_the_defect": 0.07}}}, "over_the_lowest_form_eV": {"r²SCAN": 0.25}}, {"form": "I", "Ni": {"height_A": 4.17, "neighbours_A": {"Si": [2.29, 2.29, 2.3, 2.38, 2.39, 2.39]}, "next_atom_beyond_those_A": 3.04, "Voronoi_volume_A3": 14.9, "Bader_charge_e": -0.22}, "levels": {"r²SCAN": {"highest_filled": {"eV": -0.13, "share_near_the_defect": 0.38}, "lowest_empty": {"eV": 1.05, "share_near_the_defect": 0.1}}}, "over_the_lowest_form_eV": {"r²SCAN": 0.27}}, {"form": "J", "Ni": {"height_A": 3.07, "neighbours_A": {"Si": [2.28, 2.28, 2.31, 2.37, 2.41, 2.41]}, "next_atom_beyond_those_A": 3.05, "Voronoi_volume_A3": 14.9, "Bader_charge_e": -0.22}, "levels": {"r²SCAN": {"highest_filled": {"eV": -0.16, "share_near_the_defect": 0.39}, "lowest_empty": {"eV": 1.05, "share_near_the_defect": 0.09}}}, "over_the_lowest_form_eV": {"r²SCAN": 0.31}}], "main_hops": [{"hop": 1, "between_forms": ["F", "G"], "atoms_that_move_A": [["Ni", 0.75]], "Ni_at_the_top": {"height_A": 3.23, "neighbours_A": {"Si": [2.26, 2.27, 2.29, 2.33, 2.37, 2.38]}, "next_atom_beyond_those_A": 3.1, "Voronoi_volume_A3": 14.8}, "levels": {"r²SCAN": {"highest_filled": {"eV": -0.15, "share_near_the_defect": 0.37}, "lowest_empty": {"eV": 1.06, "share_near_the_defect": 0.1}}}, "top": "Its higher end, as no barrier was found between the two.", "top_over_its_two_ends_eV": {"r²SCAN": [0.01, 0.0]}, "top_over_the_lowest_form_eV": {"r²SCAN": 0.22}}, {"hop": 2, "between_forms": ["I", "F"], "atoms_that_move_A": [["Ni", 1.22]], "Ni_at_the_top": {"height_A": 3.62, "neighbours_A": {"Si": [2.31, 2.37, 2.45, 2.47, 2.54, 2.59, 2.65, 2.77, 2.78, 2.9]}, "next_atom_beyond_those_A": 4.33, "Voronoi_volume_A3": 14.5, "Bader_charge_e": -0.06}, "levels": {"r²SCAN": {"highest_filled": {"eV": -0.11, "share_near_the_defect": 0.51}, "lowest_empty": {"eV": 1.03, "share_near_the_defect": 0.15}}, "HSE06": {"highest_filled": {"eV": -0.18, "share_near_the_defect": 0.32}, "lowest_empty": {"eV": 1.42, "share_near_the_defect": 0.1}}}, "top_over_its_two_ends_eV": {"r²SCAN": [0.05, 0.11]}, "top_over_the_lowest_form_eV": {"r²SCAN": 0.32}}, {"hop": 3, "between_forms": ["G", "C"], "atoms_that_move_A": [["Ni", 2.03]], "Ni_at_the_top": {"height_A": 3.2, "neighbours_A": {"Si": [2.31, 2.32, 2.41, 2.45, 2.55, 2.61, 2.69, 2.73, 2.75, 2.9]}, "next_atom_beyond_those_A": 4.0, "Voronoi_volume_A3": 14.4}, "levels": {"r²SCAN": {"highest_filled": {"eV": -0.04, "share_near_the_defect": 0.59}, "lowest_empty": {"eV": 1.06, "share_near_the_defect": 0.12}}, "HSE06": {"highest_filled": {"eV": -0.14, "share_near_the_defect": 0.42}, "lowest_empty": {"eV": 1.45, "share_near_the_defect": 0.08}}}, "top_over_its_two_ends_eV": {"r²SCAN": [0.11, 0.17]}, "top_over_the_lowest_form_eV": {"r²SCAN": 0.33}}, {"hop": 4, "between_forms": ["J", "F"], "atoms_that_move_A": [["Ni", 1.23]], "Ni_at_the_top": {"height_A": 3.3, "neighbours_A": {"Si": [2.33, 2.35, 2.35, 2.55, 2.55, 2.6, 2.6, 2.74, 2.9, 2.91]}, "next_atom_beyond_those_A": 4.22, "Voronoi_volume_A3": 14.6, "Bader_charge_e": -0.07}, "levels": {"r²SCAN": {"highest_filled": {"eV": -0.13, "share_near_the_defect": 0.51}, "lowest_empty": {"eV": 1.04, "share_near_the_defect": 0.14}}}, "top_over_its_two_ends_eV": {"r²SCAN": [0.02, 0.13]}, "top_over_the_lowest_form_eV": {"r²SCAN": 0.34}}, {"hop": 5, "between_forms": ["E", "H"], "atoms_that_move_A": [["Ni", 1.3]], "Ni_at_the_top": {"height_A": 2.59, "neighbours_A": {"Si": [2.32, 2.32, 2.45, 2.48, 2.54, 2.62, 2.73, 2.77, 2.8, 2.94]}, "next_atom_beyond_those_A": 4.27, "Voronoi_volume_A3": 14.7, "Bader_charge_e": -0.07}, "levels": {"r²SCAN": {"highest_filled": {"eV": -0.15, "share_near_the_defect": 0.46}, "lowest_empty": {"eV": 1.06, "share_near_the_defect": 0.13}}}, "top_over_its_two_ends_eV": {"r²SCAN": [0.14, 0.09]}, "top_over_the_lowest_form_eV": {"r²SCAN": 0.34}}, {"hop": 6, "between_forms": ["H", "J"], "atoms_that_move_A": [["Ni", 2.58]], "Ni_at_the_top": {"height_A": 2.14, "neighbours_A": {"Si": [2.31, 2.35, 2.41, 2.51, 2.51, 2.6, 2.69, 2.79, 2.81, 2.89]}, "next_atom_beyond_those_A": 4.32, "Voronoi_volume_A3": 14.6, "Bader_charge_e": -0.06}, "levels": {"r²SCAN": {"highest_filled": {"eV": -0.16, "share_near_the_defect": 0.51}, "lowest_empty": {"eV": 1.05, "share_near_the_defect": 0.13}}, "HSE06": {"highest_filled": {"eV": -0.23, "share_near_the_defect": 0.23}, "lowest_empty": {"eV": 1.44, "share_near_the_defect": 0.09}}}, "top_over_its_two_ends_eV": {"r²SCAN": [0.11, 0.04]}, "top_over_the_lowest_form_eV": {"r²SCAN": 0.36}}, {"hop": 7, "between_forms": ["D", "E"], "atoms_that_move_A": [["Ni", 3.75]], "Ni_at_the_top": {"height_A": 5.01, "neighbours_A": {"Si": [2.32, 2.36, 2.42, 2.52, 2.55, 2.65, 2.71, 2.74, 2.83, 2.93]}, "next_atom_beyond_those_A": 4.3, "Voronoi_volume_A3": 14.9, "Bader_charge_e": -0.05}, "levels": {"r²SCAN": {"highest_filled": {"eV": -0.16, "share_near_the_defect": 0.52}, "lowest_empty": {"eV": 0.99, "share_near_the_defect": 0.23}}, "HSE06": {"highest_filled": {"eV": -0.22, "share_near_the_defect": 0.28}, "lowest_empty": {"eV": 1.4, "share_near_the_defect": 0.18}}}, "top_over_its_two_ends_eV": {"r²SCAN": [0.2, 0.19]}, "top_over_the_lowest_form_eV": {"r²SCAN": 0.39}}], "lowest_route_along_[1-10]": {"hops_in_a_repeat": 6, "repeat_A": {"[1-10]": 3.85, "[11-4]": 0.0}, "highest_hop": 3, "migration_barrier_eV": {"r²SCAN": 0.33, "HSE06": 0.32, "DD-PBE0": 0.28, "PBEsol": 0.2}}, "lowest_route_along_[11-4]": {"hops_in_a_repeat": 7, "repeat_A": {"[1-10]": 7.7, "[11-4]": 11.55}, "highest_hop": 7, "migration_barrier_eV": {"r²SCAN": 0.39, "HSE06": 0.37, "DD-PBE0": 0.34, "PBEsol": 0.28}}}], "result": {"in the perfect crystal": {"migration_barrier_eV": {"r²SCAN": 0.13, "HSE06": 0.13, "DD-PBE0": 0.1, "PBEsol": 0.05}}, "along [1-10]": {"migration_barrier_eV": {"r²SCAN": 0.33, "HSE06": 0.32, "DD-PBE0": 0.28, "PBEsol": 0.2}}, "along [11-4]": {"migration_barrier_eV": {"r²SCAN": 0.39, "HSE06": 0.37, "DD-PBE0": 0.34, "PBEsol": 0.28}}, "segregation_energy_eV_negative_if_bound": {"r²SCAN": -0.25, "HSE06": -0.23, "DD-PBE0": -0.22, "PBEsol": -0.21}, "easiest_top_over_the_lowest_state_in_the_perfect_crystal_eV": {"r²SCAN": 0.07, "HSE06": 0.09, "DD-PBE0": 0.05, "PBEsol": -0.01}, "easiest_direction_less_the_perfect_crystal_eV": {"r²SCAN": 0.2, "HSE06": 0.19, "DD-PBE0": 0.18, "PBEsol": 0.16}, "agreement": "The methods agree on the sign. In r²SCAN, HSE06, DD-PBE0 and PBEsol the migration barrier is higher along the boundary. They span 0.04 eV, or 20% of the largest.", "with_the_segregation_energy_counted": {"about": "That difference plus the segregation energy is the change in the activation energy of the flux that this defect carries, while it's dilute and in equilibrium with the perfect crystal. A strongly bound one soon fills its sites, and then gains less. Another defect may carry more.", "easiest_direction_less_the_perfect_crystal_eV": {"r²SCAN": -0.05, "HSE06": -0.04, "DD-PBE0": -0.05, "PBEsol": -0.05}, "agreement": "In r²SCAN, HSE06, DD-PBE0 and PBEsol the difference is within 0.05 eV of zero."}, "log10_rates": {"about": "The common logarithm of (kT/h) exp(−E/kT), per second, with that migration barrier as E. The prefactor is assumed, and entropies and correlation are left out, so it may be off by a few powers of ten. It's for a defect that is already there.", "at_400_C": {"easiest direction": {"r²SCAN": 10.7, "HSE06": 10.8, "DD-PBE0": 11.1, "PBEsol": 11.6, "spread": 0.9}, "perfect crystal": {"r²SCAN": 12.2, "HSE06": 12.2, "DD-PBE0": 12.4, "PBEsol": 12.8, "spread": 0.6}}, "at_1000_C": {"easiest direction": {"r²SCAN": 12.1, "HSE06": 12.2, "DD-PBE0": 12.3, "PBEsol": 12.6, "spread": 0.5}, "perfect crystal": {"r²SCAN": 12.9, "HSE06": 12.9, "DD-PBE0": 13.0, "PBEsol": 13.2, "spread": 0.3}}}}, "structures": {"of": "Ni as an interstitial, at the boundary, relaxed in r²SCAN", "cell_A": [[11.549, 0.0, 0.0], [0.0, 11.549, 0.0], [0.0, 0.0, 31.0026]], "boundary_at_z_A": 15.5, "symbols": "Si Si Si Si Si Si Si Si Si Si Si Si Si Si Si Si Si Si Si Si Si Si Si Si Si Si Si Si Si Si Si Si Si Si Si Si Si Si Si Si Si Si Si Si Si Si Si Si Si Si Si Si Si Si Si Si Si Si Si Si Si Si Si Si Si Si Si Si Si Si Si Si Si Si Si Si Si Si Si Si Si Si Si Si Si Si Si Si Si Si Si Si Si Si Si Si Si Si Si Si Si Si Si Si Si Si Si Si Si Si Si Si Si Si Si Si Si Si Si Si Si Si Si Si Si Si Si Si Si Si Si Si Si Si Si Si Si Si Si Si Si Si Si Si Si Si Si Si Si Si Si Si Si Si Si Si Si Si Si Si Si Si Si Si Si Si Si Si Si Si Si Si Si Si Si Si Si Si Si Si Si Si Si Si Si Si Si Si Si Si Si Si Si Si Si Si Si Si Si Si Si Si Si Si Ni", "lowest_form_A": [[2.89, 6.93, 0.26], [0.96, 5.62, 0.68], [0.96, 10.05, 1.24], [2.89, 8.79, 1.65], [2.89, 3.01, 29.35], [0.96, 4.27, 29.76], [0.96, 11.39, 30.32], [2.89, 1.16, 30.74], [6.74, 6.93, 0.26], [4.81, 5.62, 0.68], [4.81, 10.05, 1.24], [6.74, 8.79, 1.65], [6.74, 3.01, 29.35], [4.81, 4.27, 29.76], [4.81, 11.39, 30.32], [6.74, 1.16, 30.74], [10.59, 6.93, 0.26], [8.66, 5.62, 0.68], [8.66, 10.05, 1.24], [10.59, 8.79, 1.65], [10.59, 3.01, 29.35], [8.66, 4.27, 29.76], [8.66, 11.39, 30.32], [10.59, 1.16, 30.74], [2.89, 1.53, 2.09], [0.96, 0.33, 2.7], [0.96, 4.83, 2.9], [2.89, 3.54, 3.33], [2.89, 8.04, 3.89], [0.96, 6.74, 4.31], [0.96, 11.22, 4.92], [2.89, 9.93, 5.3], [2.89, 2.88, 5.63], [0.96, 1.63, 6.2], [0.96, 6.09, 6.58], [2.88, 4.79, 7.02], [2.89, 9.3, 7.55], [0.96, 8.01, 7.95], [0.96, 0.98, 8.48], [2.89, 11.23, 8.91], [2.88, 4.14, 9.29], [0.96, 2.88, 9.87], [0.96, 7.38, 10.2], [2.89, 6.1, 10.57], [2.89, 10.58, 11.19], [0.96, 9.28, 11.61], [0.96, 2.22, 12.18], [2.89, 0.93, 12.61], [2.88, 5.44, 12.79], [0.97, 4.24, 13.41], [0.96, 8.53, 13.85], [2.89, 7.27, 14.26], [2.89, 0.15, 14.83], [0.96, 10.38, 15.25], [0.96, 4.62, 15.77], [2.88, 5.94, 16.2], [2.89, 1.5, 16.75], [0.96, 2.76, 17.16], [0.96, 10.02, 17.61], [2.89, 11.22, 18.21], [2.88, 6.72, 18.42], [0.96, 8.02, 18.85], [0.96, 3.51, 19.4], [2.89, 4.81, 19.82], [2.89, 0.33, 20.43], [0.96, 1.62, 20.81], [0.96, 8.67, 21.15], [2.89, 9.92, 21.71], [2.89, 5.46, 22.09], [0.96, 6.76, 22.53], [0.96, 2.25, 23.06], [2.89, 3.53, 23.46], [2.89, 10.57, 23.98], [0.96, 0.32, 24.42], [0.96, 7.41, 24.81], [2.89, 8.66, 25.37], [2.89, 4.16, 25.7], [0.96, 5.44, 26.09], [0.96, 0.97, 26.69], [2.89, 2.27, 27.11], [2.89, 9.32, 27.67], [0.96, 10.61, 28.1], [0.96, 6.1, 28.3], [2.89, 7.31, 28.91], [6.74, 1.53, 2.1], [4.81, 0.33, 2.7], [4.81, 4.83, 2.9], [6.74, 3.54, 3.33], [6.74, 8.04, 3.89], [4.81, 6.74, 4.31], [4.81, 11.21, 4.91], [6.74, 9.93, 5.3], [6.74, 2.88, 5.63], [4.81, 1.63, 6.19], [4.81, 6.08, 6.58], [6.74, 4.79, 7.03], [6.74, 9.3, 7.54], [4.81, 8.02, 7.94], [4.81, 0.98, 8.46], [6.74, 11.24, 8.89], [6.74, 4.13, 9.31], [4.8, 2.88, 9.85], [4.82, 7.38, 10.19], [6.74, 6.1, 10.58], [6.74, 10.56, 11.16], [4.81, 9.27, 11.6], [4.79, 2.22, 12.14], [6.74, 0.87, 12.59], [6.74, 5.46, 12.8], [4.78, 4.25, 13.46], [4.82, 8.53, 13.85], [6.74, 7.26, 14.28], [6.74, 0.13, 14.83], [4.81, 10.38, 15.25], [4.8, 4.64, 15.8], [6.74, 5.93, 16.2], [6.74, 1.5, 16.74], [4.81, 2.76, 17.16], [4.81, 10.02, 17.61], [6.74, 11.23, 18.2], [6.74, 6.72, 18.42], [4.81, 8.01, 18.85], [4.82, 3.5, 19.4], [6.74, 4.81, 19.82], [6.74, 0.33, 20.42], [4.81, 1.62, 20.81], [4.81, 8.66, 21.15], [6.74, 9.92, 21.7], [6.74, 5.46, 22.09], [4.81, 6.76, 22.53], [4.81, 2.25, 23.06], [6.74, 3.53, 23.46], [6.74, 10.57, 23.98], [4.81, 0.32, 24.42], [4.81, 7.41, 24.81], [6.74, 8.66, 25.37], [6.74, 4.16, 25.7], [4.81, 5.44, 26.09], [4.81, 0.97, 26.69], [6.74, 2.27, 27.11], [6.74, 9.32, 27.67], [4.81, 10.61, 28.1], [4.81, 6.1, 28.3], [6.74, 7.31, 28.91], [10.59, 1.53, 2.09], [8.66, 0.33, 2.7], [8.66, 4.83, 2.9], [10.59, 3.54, 3.33], [10.59, 8.04, 3.89], [8.66, 6.74, 4.31], [8.66, 11.21, 4.91], [10.59, 9.93, 5.3], [10.59, 2.88, 5.63], [8.66, 1.63, 6.19], [8.66, 6.08, 6.58], [10.59, 4.79, 7.02], [10.59, 9.3, 7.55], [8.66, 8.02, 7.94], [8.67, 0.98, 8.46], [10.59, 11.23, 8.91], [10.6, 4.14, 9.29], [8.67, 2.88, 9.85], [8.66, 7.38, 10.19], [10.58, 6.1, 10.57], [10.59, 10.58, 11.19], [8.66, 9.27, 11.6], [8.68, 2.22, 12.14], [10.59, 0.93, 12.61], [10.6, 5.44, 12.79], [8.7, 4.25, 13.46], [8.66, 8.53, 13.85], [10.59, 7.27, 14.26], [10.59, 0.15, 14.83], [8.67, 10.38, 15.25], [8.68, 4.64, 15.8], [10.6, 5.94, 16.2], [10.59, 1.5, 16.75], [8.66, 2.76, 17.16], [8.66, 10.02, 17.61], [10.59, 11.22, 18.21], [10.59, 6.72, 18.42], [8.67, 8.01, 18.85], [8.66, 3.5, 19.4], [10.59, 4.81, 19.82], [10.59, 0.33, 20.43], [8.66, 1.62, 20.81], [8.66, 8.66, 21.15], [10.59, 9.92, 21.71], [10.59, 5.46, 22.09], [8.66, 6.76, 22.53], [8.66, 2.25, 23.06], [10.59, 3.53, 23.46], [10.59, 10.57, 23.98], [8.66, 0.32, 24.42], [8.66, 7.41, 24.81], [10.59, 8.66, 25.37], [10.59, 4.16, 25.7], [8.66, 5.44, 26.09], [8.66, 0.97, 26.69], [10.59, 2.27, 27.11], [10.59, 9.32, 27.67], [8.66, 10.61, 28.1], [8.66, 6.1, 28.3], [10.59, 7.31, 28.91], [6.74, 3.12, 13.05]], "top_of_the_easiest_route_A": [[2.89, 6.93, 0.26], [0.96, 5.62, 0.68], [0.96, 10.05, 1.24], [2.89, 8.79, 1.65], [2.89, 3.01, 29.35], [0.96, 4.27, 29.76], [0.96, 11.39, 30.32], [2.89, 1.16, 30.74], [6.74, 6.93, 0.26], [4.81, 5.62, 0.68], [4.81, 10.05, 1.24], [6.74, 8.79, 1.65], [6.74, 3.01, 29.35], [4.81, 4.27, 29.76], [4.81, 11.39, 30.32], [6.74, 1.16, 30.74], [10.59, 6.93, 0.26], [8.66, 5.62, 0.68], [8.66, 10.05, 1.24], [10.59, 8.79, 1.65], [10.59, 3.01, 29.35], [8.66, 4.27, 29.76], [8.66, 11.39, 30.32], [10.59, 1.16, 30.74], [2.89, 1.53, 2.1], [0.96, 0.33, 2.7], [0.96, 4.83, 2.9], [2.89, 3.54, 3.33], [2.89, 8.04, 3.89], [0.96, 6.74, 4.3], [0.96, 11.22, 4.92], [2.89, 9.94, 5.3], [2.89, 2.89, 5.64], [0.96, 1.63, 6.2], [0.96, 6.08, 6.58], [2.89, 4.79, 7.03], [2.9, 9.31, 7.55], [0.97, 8.03, 7.9], [0.96, 0.98, 8.48], [2.89, 11.23, 8.92], [2.88, 4.15, 9.32], [0.96, 2.89, 9.86], [0.96, 7.42, 10.13], [2.88, 6.11, 10.6], [2.88, 10.58, 11.19], [0.96, 9.27, 11.6], [0.96, 2.25, 12.17], [2.88, 0.94, 12.59], [2.96, 5.41, 12.81], [0.98, 4.26, 13.4], [0.95, 8.53, 13.86], [2.89, 7.26, 14.25], [2.89, 0.15, 14.82], [0.97, 10.39, 15.24], [0.96, 4.62, 15.76], [2.89, 5.92, 16.18], [2.89, 1.5, 16.74], [0.96, 2.76, 17.15], [0.96, 10.01, 17.6], [2.89, 11.22, 18.2], [2.89, 6.71, 18.41], [0.96, 8.0, 18.83], [0.96, 3.5, 19.39], [2.89, 4.81, 19.81], [2.89, 0.33, 20.42], [0.96, 1.61, 20.8], [0.96, 8.66, 21.14], [2.89, 9.91, 21.7], [2.89, 5.46, 22.09], [0.96, 6.76, 22.53], [0.96, 2.24, 23.05], [2.89, 3.53, 23.45], [2.89, 10.56, 23.98], [0.96, 0.31, 24.42], [0.96, 7.4, 24.81], [2.89, 8.66, 25.37], [2.89, 4.16, 25.7], [0.96, 5.44, 26.08], [0.96, 0.97, 26.69], [2.89, 2.27, 27.11], [2.89, 9.31, 27.67], [0.96, 10.61, 28.1], [0.96, 6.1, 28.3], [2.89, 7.31, 28.91], [6.74, 1.53, 2.09], [4.81, 0.33, 2.7], [4.81, 4.83, 2.91], [6.74, 3.54, 3.33], [6.74, 8.05, 3.9], [4.81, 6.74, 4.31], [4.82, 11.22, 4.92], [6.74, 9.94, 5.31], [6.74, 2.89, 5.64], [4.81, 1.63, 6.2], [4.81, 6.09, 6.59], [6.74, 4.79, 7.03], [6.74, 9.3, 7.55], [4.81, 8.02, 7.96], [4.81, 0.98, 8.48], [6.74, 11.24, 8.91], [6.74, 4.14, 9.31], [4.81, 2.89, 9.87], [4.8, 7.39, 10.2], [6.73, 6.11, 10.58], [6.74, 10.58, 11.19], [4.81, 9.28, 11.61], [4.82, 2.22, 12.16], [6.74, 0.93, 12.6], [6.75, 5.45, 12.8], [4.86, 4.21, 13.43], [4.81, 8.53, 13.84], [6.73, 7.27, 14.26], [6.74, 0.15, 14.82], [4.81, 10.39, 15.24], [4.82, 4.61, 15.78], [6.74, 5.93, 16.19], [6.74, 1.5, 16.75], [4.81, 2.75, 17.16], [4.81, 10.01, 17.6], [6.74, 11.22, 18.2], [6.74, 6.71, 18.41], [4.81, 8.01, 18.83], [4.81, 3.5, 19.4], [6.74, 4.8, 19.82], [6.74, 0.33, 20.42], [4.81, 1.61, 20.81], [4.81, 8.66, 21.14], [6.74, 9.91, 21.7], [6.74, 5.46, 22.09], [4.81, 6.76, 22.53], [4.81, 2.24, 23.06], [6.74, 3.53, 23.45], [6.74, 10.56, 23.98], [4.81, 0.31, 24.42], [4.81, 7.4, 24.81], [6.74, 8.66, 25.37], [6.74, 4.16, 25.7], [4.81, 5.44, 26.08], [4.81, 0.97, 26.69], [6.74, 2.27, 27.11], [6.74, 9.31, 27.67], [4.81, 10.61, 28.1], [4.81, 6.1, 28.3], [6.74, 7.31, 28.91], [10.59, 1.53, 2.1], [8.66, 0.33, 2.7], [8.66, 4.83, 2.91], [10.59, 3.54, 3.33], [10.59, 8.04, 3.89], [8.66, 6.74, 4.31], [8.66, 11.22, 4.92], [10.58, 9.94, 5.3], [10.59, 2.89, 5.64], [8.66, 1.63, 6.2], [8.66, 6.09, 6.59], [10.59, 4.79, 7.03], [10.58, 9.31, 7.55], [8.66, 8.02, 7.95], [8.66, 0.98, 8.48], [10.59, 11.23, 8.92], [10.59, 4.15, 9.32], [8.66, 2.89, 9.87], [8.66, 7.39, 10.2], [10.59, 6.12, 10.59], [10.59, 10.58, 11.19], [8.66, 9.28, 11.61], [8.66, 2.23, 12.17], [10.59, 0.94, 12.59], [10.57, 5.45, 12.81], [8.66, 4.22, 13.42], [8.65, 8.54, 13.85], [10.57, 7.28, 14.27], [10.59, 0.15, 14.82], [8.66, 10.39, 15.24], [8.66, 4.61, 15.77], [10.58, 5.92, 16.19], [10.59, 1.5, 16.74], [8.66, 2.75, 17.16], [8.66, 10.01, 17.6], [10.59, 11.22, 18.2], [10.59, 6.71, 18.41], [8.66, 8.01, 18.84], [8.66, 3.5, 19.4], [10.59, 4.8, 19.82], [10.59, 0.33, 20.42], [8.66, 1.61, 20.81], [8.66, 8.66, 21.14], [10.59, 9.91, 21.7], [10.59, 5.46, 22.09], [8.66, 6.76, 22.53], [8.66, 2.24, 23.05], [10.59, 3.53, 23.45], [10.59, 10.56, 23.98], [8.66, 0.31, 24.42], [8.66, 7.4, 24.81], [10.59, 8.66, 25.37], [10.59, 4.16, 25.7], [8.66, 5.44, 26.08], [8.66, 0.97, 26.69], [10.59, 2.27, 27.11], [10.59, 9.31, 27.67], [8.66, 10.61, 28.1], [8.66, 6.1, 28.3], [10.59, 7.31, 28.91], [1.06, 6.63, 12.3]]}, "run_times": ["search for forms and paths on the learned potential PET-MAD (205 atoms): 12,239 s on 16 vCPUs (AMD EPYC 9755).", "r²SCAN relaxations of forms, paths and saddles in the DFT code, 16 runs (205 atoms): 10 to 147 s each on one H100.", "search for forms and paths on the learned potential PET-MAD, 13 runs (205 to 217 atoms): 2 to 749 s each on 8 vCPUs (AMD EPYC 9755).", "force constants on the learned potential PET-MAD, from which DFT's optimiser starts, 5 runs (205 atoms): 73 to 235 s each on 8 vCPUs (AMD EPYC 9755).", "r²SCAN single point, with a search for lower electronic states, in the DFT code, 18 runs (205 to 217 atoms): 20 to 38 s each on one H100.", "HSE06 stresses of the perfect crystal, for its lattice, in the DFT code (2 atoms): 7 s on 16 vCPUs (AMD EPYC).", "HSE06 single point, with a search for lower electronic states, in the DFT code, 7 runs (205 to 217 atoms): 31 to 48 s each on one H100.", "r²SCAN electronic permittivity of the perfect crystal (2 atoms): 3 s on 16 vCPUs (AMD EPYC).", "DD-PBE0 stresses of the perfect crystal, for its lattice, in the DFT code (2 atoms): 12 s on 16 vCPUs (AMD EPYC).", "DD-PBE0 single point, with a search for lower electronic states, in the DFT code, 8 runs (205 to 217 atoms): 34 to 42 s each on one H100.", "PBEsol stresses of the perfect crystal, for its lattice, in the DFT code (2 atoms): 3 s on 16 vCPUs (AMD EPYC).", "PBEsol single point, with a search for lower electronic states, in the DFT code, in which at least one calculation stopped for want of memory, 4 runs: 753 to 1,026 s each on 8 vCPUs (AMD EPYC 9755).", "PBEsol single point, with a search for lower electronic states, in the DFT code, 7 runs (205 to 217 atoms): 13 to 16 s each on one H100.", "PBEsol single point, with a search for lower electronic states, in the DFT code, 2 runs (204 to 205 atoms): 250 to 995 s each on 8 vCPUs (AMD EPYC, AMD EPYC 9755).", "r²SCAN single point, with a search for lower electronic states, in the DFT code, 2 runs (204 to 216 atoms): 457 to 492 s each on 16 vCPUs (AMD EPYC 9755).", "HSE06 single point, with a search for lower electronic states, in the DFT code, 2 runs (204 to 216 atoms): 28 to 29 s each on one H200.", "DD-PBE0 single point, with a search for lower electronic states, in the DFT code (204 atoms): 34 s on one H200.", "r²SCAN band edges of the perfect crystal (2 atoms): 2 s on 16 vCPUs (AMD EPYC 9755).", "HSE06 band edges of the perfect crystal (2 atoms): 5 s on 16 vCPUs (AMD EPYC).", "DD-PBE0 band edges of the perfect crystal (2 atoms): 5 s on 16 vCPUs (AMD EPYC).", "PBEsol band edges of the perfect crystal (2 atoms): 4 s on 16 vCPUs (AMD EPYC).", "r²SCAN relaxations of forms, paths and saddles in the DFT code, 2 runs (217 atoms): 620 to 1,121 s each on 16 vCPUs (AMD EPYC 9755)."]}